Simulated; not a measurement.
{"formula": "MgTiPd2Sb2", "space_group": "I-42d", "property": "Bader charges", "method": {"name": "r²SCAN, with Bader's analysis of the density", "program": "our DFT code", "known_error": "In our tests on over 100 crystals, our DFT code's and VASP's mean charges of an element differed by 0.01 e in the median, and by about 0.3 e at most, in perchlorates, where our DFT code's match a calculation with all the electrons."}, "notes": ["A Bader charge is not an oxidation state: in a salt it's usually smaller, and in an alloy it also counts how the atoms share the space.", "Our own script averages the atoms' charges, and gives any maximum of the density on a bond between two like atoms of a non-metal or metalloid to those atoms.", "The values leave out spin–orbit coupling."], "caution": "The crystal's structure or ground state is in some doubt; see the notes after the results.", "values": {"mean_charges_e": {"Mg": 1.63, "Ti": 1.49, "Pd": -1.21, "Sb": -0.35}, "mean_basin_volumes_Å3": {"Mg": 6.2, "Ti": 11.6, "Pd": 23.3, "Sb": 28.3}}, "structure": {"cell": {"a": 6.217, "c": 12.524}, "sites": [["Mg", "4a", 0, 0, 0], ["Ti", "4b", 0, 0, 0.5], ["Pd", "8d", 0.267, 0.25, 0.125], ["Sb", "8c", 0, 0, 0.2459]], "relaxed_in": "r²SCAN", "starting_structure": "a calculated one from the Open Quantum Materials Database"}, "ground_state": {"method": "r²SCAN", "program": "our DFT code", "energy_above_hull_meV_per_atom": 0, "magnetic_order": "none"}, "notes_on_the_results": {"notes": ["The remaining notes are on the crystal's structure and ground state.", "Without spin–orbit coupling, a narrow gap in r²SCAN of a compound of Sb, Te, Hg or Tl can be too wide as well as too narrow."]}, "run_times": {"this_property": ["Our DFT code, r²SCAN single point with Bader charges (12 atoms, 147 k-points): 31 s on 4 vCPUs (AMD EPYC)."]}}